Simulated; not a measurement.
{"formula": "La3B2N5", "space_group": "P2_1/c", "property": "relaxed structure and formation energy", "method": {"name": "r²SCAN", "program": "dft", "known_error": "On compounds other than oxides and halides in our tests, it missed measured formation enthalpies by 0.06 eV per atom and volumes by 1.6% on average. Its competing phases and elements may have used any of our builds. Put on one zero, their energies agreed within 0.13 meV per atom in nine of ten, but about one magnetic run in fifty ended in another state."}, "notes": ["A learned potential took the relaxation's first steps, and DFT finished it. No distortion of lower symmetry was looked for, except any that an order of spins or orbitals brings, so the crystal may be unstable against one.", "The hull is built from a list of measured and predicted phases of these elements, in the same method. Most of those were relaxed by a learned potential and then loosely by DFT, which in a few left the potential's cell as it was.", "A label such as La1 counts that element's sites, in the structure's order.", "The formation energy is relative to double hcp La, α-rhombohedral B and N₂ molecules.", "Our list of phases has no other structure of this formula, so none was compared.", "The gap in r²SCAN is typically 20 to 30% too narrow, by our tests."], "structure": {"cell": {"a": 9.688, "b": 14.803, "c": 7.646, "beta": 89.97}, "sites": [["La", "4e", 0.005, 0.1101, 0.1235], ["La", "4e", 0.0112, 0.1121, 0.6296], ["La", "4e", 0.2991, 0.1931, 0.8783], ["La", "4e", 0.3177, 0.5341, 0.138], ["La", "4e", 0.3257, 0.5304, 0.6171], ["La", "4e", 0.3269, 0.7469, 0.8764], ["B", "4e", 0.0944, 0.748, 0.624], ["B", "4e", 0.2305, 0.1055, 0.3761], ["B", "4e", 0.4395, 0.1421, 0.5341], ["B", "4e", 0.4403, 0.1459, 0.2215], ["N", "4e", 0.0549, 0.236, 0.8777], ["N", "4e", 0.1384, 0.0292, 0.3758], ["N", "4e", 0.1572, 0.0208, 0.8686], ["N", "4e", 0.1615, 0.6624, 0.1214], ["N", "4e", 0.1845, 0.6674, 0.6278], ["N", "4e", 0.2869, 0.1385, 0.5454], ["N", "4e", 0.2878, 0.1407, 0.2092], ["N", "4e", 0.4757, 0.6015, 0.837], ["N", "4e", 0.4737, 0.6092, 0.4105], ["N", "4e", 0.4942, 0.6857, 0.1207]], "relaxed_in": "r²SCAN", "before_relaxation": {"source": "a measured one from the Crystallography Open Database", "space_group": "P2_1/c", "cell": {"a": 9.719, "b": 14.794, "c": 7.623, "beta": 90.01}, "sites": [["La", "4e", 0.0067, 0.1125, 0.1243], ["La", "4e", 0.0103, 0.1131, 0.6284], ["La", "4e", 0.302, 0.1934, 0.8774], ["La", "4e", 0.3206, 0.5346, 0.1341], ["La", "4e", 0.3245, 0.5301, 0.6188], ["La", "4e", 0.3251, 0.7478, 0.8753], ["B", "4e", 0.0944, 0.7479, 0.627], ["B", "4e", 0.2309, 0.1063, 0.378], ["B", "4e", 0.4411, 0.1426, 0.5332], ["B", "4e", 0.4407, 0.1459, 0.2216], ["N", "4e", 0.0571, 0.2397, 0.879], ["N", "4e", 0.1404, 0.028, 0.373], ["N", "4e", 0.1553, 0.0244, 0.869], ["N", "4e", 0.1642, 0.6628, 0.128], ["N", "4e", 0.1809, 0.6663, 0.627], ["N", "4e", 0.2857, 0.1394, 0.5478], ["N", "4e", 0.2869, 0.142, 0.208], ["N", "4e", 0.4736, 0.5973, 0.8429], ["N", "4e", 0.4744, 0.6078, 0.4116], ["N", "4e", 0.492, 0.6873, 0.1212]]}}, "values": {"formation_energy_eV_per_atom": -1.582, "energy_above_hull_meV_per_atom": 0, "cohesive_energy_eV_per_atom": 6.39, "band_gap_eV": 1.44, "gap_is_direct": false, "least_direct_gap_eV": 1.51, "density_g_per_cm3": 6.16, "volume_Å3_per_atom": 13.71, "magnetic_order": "none", "dimensions_of_bonding": 3, "is_polar": false, "nearest_neighbours_Å": {"B–N": 1.42, "La–N": 2.43}, "neighbours": {"La1": "8 N at 2.50 to 3.03 Å, 3 B (1 at 2.92, 1 at 2.95 and 1 at 3.01 Å) and 9 La at 3.62 to 3.88 Å", "La2": "8 N at 2.54 to 2.99 Å, 4 B (3 at 2.88 to 3.02 and 1 at 3.98 Å) and 9 La at 3.58 to 3.98 Å [1 more B at 4.24 Å]", "La3": "9 N at 2.45 to 3.05 Å, 5 B (1 at 3.00, 2 at 3.04 and 2 at 3.06 Å) and 4 La at 3.58 to 3.84 Å", "La4": "8 N at 2.43 to 2.94 Å, 5 B (4 at 2.97 to 3.13 and 1 at 3.89 Å) and 9 La at 3.66 to 4.04 Å [1 more B at 4.32 Å]", "La5": "7 N at 2.43 to 2.84 Å, 5 B (2 at 2.95 to 2.97 and 3 at 3.84 to 3.92 Å) and 10 La at 3.66 to 4.04 Å [1 more B at 4.23 Å]", "La6": "8 N at 2.57 to 2.86 Å, 4 B at 2.83 to 2.97 Å and 8 La at 3.72 to 3.85 Å", "B1, B2, B3 and B4": "3 N at 1.42 to 1.49 Å", "N1, N2, N4, N5, N8 and N9": "1 B at 1.42 to 1.48 Å and 5 La at 2.43 to 3.05 Å", "N3": "6 La at 2.49 to 2.90 Å", "N6, N7 and N10": "2 B at 1.48 to 1.49 Å (107 to 110° apart) and 4 La at 2.63 to 2.85 Å"}, "lowest_mixture_of_other_formulas": [{"formula": "La5B4N9", "space_group": "Pbcm", "share_of_atoms": 0.9, "formation_energy_eV_per_atom": -1.571, "structure_is_from": "the Materials Project"}, {"formula": "LaN", "space_group": "I4mm", "share_of_atoms": 0.1, "formation_energy_eV_per_atom": -1.531, "structure_is_from": "our own calculations"}], "energy_above_that_mixture_meV_per_atom": -15}, "measured": ["Measured at an unlisted temperature: a = 9.719 Å, b = 14.794 Å, c = 7.623 Å and β = 90.01° (Zeitschrift für anorganische und allgemeine Chemie, 2001; COD 1511471). The relaxed volume is the same. In the measured cell, the relaxed fractional coordinates put every atom within 0.08 Å of its measured place.", "Measured on La6B4N10 (monoclinic): density 6.162 g/cm³ (X-ray density).", "Measured: volume 13.70 Å³/atom (diffraction)."], "notes_on_the_results": {"notes": ["Its formula gives only the ratio of its atoms. Judged by their distances, some form BN3 and B3N6 groups.", "Through its 7 to 9 N, each La shares faces with 2 to 4 La, edges with 6 to 9 La and 2 to 5 B, and corners with 4 to 7 La and 1 to 3 B. Through its 3 N, B1 shares edges with 6 La, and corners with 3 La. Through their 3 N, B2 to B4 each share edges with 5 La, and corners with 3 La and 2 B (B–N–B 107 to 110°).", "The LaN in the mixture lies 12 meV per atom below a measured form, which is in space group Fm-3m (COD 1537959).", "The relaxed crystal is itself among the listed phases, one from the Materials Project, and the Materials Project or the COD lists a sample in its space group.", "No moments survive from a start with parallel spins.", "The band gap is indirect, from Γ to the zone-boundary point k = (0.5, 0, 0). The least direct gap lies at a point near k = (0.33, 0, 0). Here k is in the reciprocal axes of the conventional cell."]}, "run_times": {"relaxation_and_ground_state": ["The learned potential PET-MAD, first guess at the structure, which DFT may not use (80 atoms): 20 s on 4 vCPUs (Intel Xeon).", "r²SCAN single point, 2 runs (80 atoms): 41 s (36 k-points) and 44 s (12 k-points, spin-polarised) on 16 vCPUs (AMD EPYC).", "r²SCAN relaxation (80 atoms, 12 k-points, 7 steps): 53 s on 16 vCPUs (AMD EPYC).", "r²SCAN single point with band energies, 2 runs (80 atoms, 12 k-points): 35 s (bands at 21 k-points) and 70 s (bands at 35 k-points) on 16 vCPUs (AMD EPYC).", "Together these used 66 vCPU-minutes."]}}